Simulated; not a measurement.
{"formula": "Eu2ZnGe2OS6", "space_group": "P-42_1m", "property": "relaxed structure and ground state", "method": {"name": "vdW-DF3-opt2", "program": "VASP 6.6.1", "in_general": "The crystal is relaxed with density functional theory in VASP, a plane-wave PAW code, using vdW-DF3-opt2, a nonlocal van der Waals functional, with spin. DFT starts from a learned potential's guess (PET-MAD or PET-OMat) where that lies near the starting structure, and from the starting structure too where the guess goes far. A few collinear magnetic orders are tried wherever a moment survives, and the relaxation keeps the starting symmetry unless such an order lowers it. All this is at 0 K, for perfectly ordered crystals, without zero-point energy, spin–orbit coupling or a Hubbard U. VASP gives the energies, forces and stresses, and our own optimiser moves the atoms and the cell, with the stress corrected for the finite cutoff.", "caveats": ["The ground state's runs didn't search the filling of the open d or f shell, so a state of lower energy, perhaps with a gap, may have been missed."]}, "caution": "Some of these results are doubtful; see the notes after them.", "values": {"volume_Å3_per_atom": 22.06, "density_g_per_cm3": 4.54, "formation_energy_eV_per_atom": -1.311, "band_gap_eV": 0.0, "magnetic_order": "antiferromagnetic", "net_spin_moment_μB_per_formula_unit": 0.0, "largest_atomic_spin_moment_μB": 6.68}, "structure": {"cell": {"a": 9.322, "c": 6.091}, "sites": [["Eu", "4e", 0.8445, 0.6555, -0.0006], ["Ge", "4e", 0.8707, 0.3707, 0.5813], ["Zn", "2b", 0.5, 0.5, 0.5], ["S", "8f", 0.6707, 0.4363, 0.7583], ["S", "4e", 0.8651, 0.3651, 0.222], ["O", "2c", 0, 0.5, 0.711]], "relaxed_in": "vdW-DF3-opt2", "starting_structure": "a measured one from the Crystallography Open Database", "before_relaxation": {"space_group": "P-42_1m", "cell": {"a": 9.384, "c": 6.151}, "sites": [["Eu", "4e", 0.8422, 0.6578, 0.002], ["Ge", "4e", 0.8729, 0.3729, 0.5793], ["Zn", "2b", 0.5, 0.5, 0.5], ["S", "8f", 0.6759, 0.4372, 0.7482], ["S", "4e", 0.8651, 0.3651, 0.2311], ["O", "2c", 0, 0.5, 0.6976]]}}, "measured": ["The calculation began from the structure of COD 7249574 (Wang et al., CrystEngComm, 2024, doi:10.1039/D4CE01051E)."], "notes_on_the_results": {"notes": ["Relaxed Eu₂ZnGe₂OS₆: space group P-42_1m, 24 atoms in the primitive cell, 22.06 Å³ per atom, 4.54 g/cm³", "Neighbours: Eu has 1 O at 2.70 Å and 7 S at 2.99 to 3.07 Å. Ge has 1 O at 1.88 Å and 3 S (1 at 2.19 and 2 at 2.24 Å) [GeOS₃ tetrahedron, angles 99 to 118°]. Zn has 4 S at 2.32 Å [ZnS₄ tetrahedron, angles 94 to 117°]. S1 has 1 Ge at 2.24 Å, 1 Zn at 2.32 Å (Ge–S–Zn 108°) and 2 Eu at 2.99 and 3.01 Å. S2 has 1 Ge at 2.19 Å and 3 Eu (2 at 3.03 and 1 at 3.07 Å). O has 2 Ge at 1.88 Å (130° apart) and 2 Eu at 2.70 Å. The shortest Ge–Ge distance is 3.41 Å, Eu–Ge 3.69 Å and Ge–Zn 3.69 Å.", "Formation energy: −1.311 eV per atom, from bcc Eu (space group Im-3m, antiferromagnetic in vdW-DF3-opt2), hcp Zn (space group P6_3/mmc), Ge (space group Fd-3m), O₂ molecules and orthorhombic S₈ (space group Fddd).", "Magnetism: undecided, since the lowest states are too close to rank with confidence. One has a net moment of 13.9 μB per formula unit, and the results here are for another, which is antiferromagnetic, with no net moment. Spins are parallel out to 4.10 Å, and opposed in all of the Eu–Eu pairs at 4.98 Å and in none at 6.09 Å. The spins form (100) layers 1.8 to 2.9 Å apart, two up and two down. The moments within atomic spheres, whose radii are about 0.4 of each atom's shortest bond and so grow with it, are Eu ±6.68 μB.", "No state is clearly lower than this one, of those found from six collinear starts. On the structure relaxed from parallel spins, rougher runs with fewer k-points give the states these energies in meV per Eu, by the share of Eu–Eu pairs that are opposed: none at 4.10 Å, none at 4.98 Å and all at 6.09 Å, −4.0; none at 4.10 Å, all at 4.98 Å and all at 6.09 Å, −3.3; none at 4.10 Å, half at 4.98 Å and all at 6.09 Å, −3.1; this order (none at 4.10 Å, all at 4.98 Å and none at 6.09 Å), −2.6; all at 4.10 Å, half at 4.98 Å and none at 6.09 Å, −2.4; parallel, 0. With the full k-points, and relaxed only where that promised a gain, this state lies 2.9 meV per Eu below parallel spins. Relaxing this order promised next to no gain, so its structure is the one to which the parallel start relaxed.", "Band gap (vdW-DF3-opt2): none, or under 0.05 eV, as the valence and conduction bands touch or nearly do. The density of states at the Fermi level, averaged over about 0.1 eV, is 0.23 per eV per atom. But vdW-DF3-opt2 puts europium's filled 4f states too high, which often closes a gap. The electrons here nearly fill whole bands, so the real crystal may well be a semiconductor."], "on_the_method": {"caveats": ["The density of states at the Fermi level, averaged over about 0.1 eV, is 0.23 per eV per atom. But vdW-DF3-opt2 puts europium's filled 4f states too high, which often closes a gap."]}}, "run_times": {"this_calculation": ["The learned potential PET-OMat, first guess at the structure, which DFT may not use (24 atoms): 8 s on 4 vCPUs (Intel Xeon).", "VASP, vdW-DF3-opt2 single point, 12 runs (spin-polarised): from 1.8 min (24 atoms, 8 k-points, light settings) to 37 min (48 atoms, 54 k-points) on 32 vCPUs, summing to 2.5 h.", "The learned potential PET-OMat, finite-difference Hessian to precondition DFT's relaxation (24 atoms): 9 s on 4 vCPUs (Intel Xeon).", "VASP, vdW-DF3-opt2 relaxation (24 atoms, 54 k-points, spin-polarised, 4 steps): 28 min on 32 vCPUs (AMD EPYC).", "VASP, vdW-DF3-opt2 single point with band energies (24 atoms, 108 k-points, bands at 83 k-points, spin-polarised): 32 min on 32 vCPUs (AMD EPYC).", "Together these used 112 vCPU-hours."]}}